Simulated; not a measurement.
{"formula": "Lu3ScO6", "space_group": "R-3", "property": "self-trapping of a carrier as a small polaron", "of": {"carrier": "hole"}, "method": {"name": "r²SCAN supercell at one k-point, searched from several distortions in PBEsol, with the carrier's self-interaction avoided by taking its energy from an orbital of the distorted, neutral cell and its forces from a run with a twentieth of it, and corrected for the cell's size", "program": "VASP 6.6.1, with our DFT code for the permittivities, and pydefect 0.10.1 for the correction", "known_error": "In 34 cases in oxides and halides, of which only three were free holes, it agreed with measurement on whether a carrier traps itself."}, "notes": ["The remaining notes are on the crystal's structure and ground state.", "The gap in r²SCAN is typically 20 to 30% too narrow, by our tests."], "structure": {"cell": {"a": 9.266, "c": 10.786}, "sites": [["Lu", "18f", 0.0411, 0.2666, 0.2062], ["Sc", "3a", 0, 0, 0], ["Sc", "3b", 0, 0, 0.5], ["O", "18f", 0.0258, 0.2112, 0.4024], ["O", "18f", 0.0279, 0.1865, 0.8771]], "relaxed_in": "r²SCAN", "starting_structure": "a guess, made by putting other elements into another crystal's structure, and relaxing or resizing it with learned potentials"}, "values": {"trapping_energy_eV": null}, "ground_state": {"method": "r²SCAN", "program": "our DFT code", "energy_above_hull_meV_per_atom": 0, "magnetic_order": "none"}, "notes_on_the_results": {"notes": ["The supercell has 80 atoms, and its images lie 10.8 Å apart. In that cell, at one mean-value k-point, away from Γ, VASP relaxed five starting distortions with PBEsol, and then with r²SCAN the three lowest that stayed localised. In r²SCAN, at that k-point, the undistorted cell's highest filled orbital is 70% on O and 29% on Lu, counting only what lies within spheres about the atoms. The hole's level is the energy of the highest filled orbital of the distorted, neutral cell.", "Self-trapping energy: not settled, since r²SCAN puts Lu's 4f levels so high that they make much of the valence-band top, from which the hole's energy is counted.", "In the lowest state whose relaxation finished in r²SCAN, the hole traps itself and gains 0.29 eV over a free one at the valence-band top, and its level lies 0.72 eV above that edge. In this small cell the hole is on the verge of spreading out, so these numbers are for the lowest-energy structure in which it stayed localised. The true polaron may be a little wider, with a slightly different energy, and its level's depth is less certain than usual. These numbers, and the structure below, are only for information and may be wrong.", "16% of its orbital is on one O, with 26% in all on three more O and 17% in all on two Lu nearby. The first O's bond to Sc, of 2.09 Å, lengthens by 0.04 Å, and its 3 bonds to Lu, of 2.20 to 2.24 Å, change by between −0.02 and +0.02 Å.", "These energies already include pydefect's correction for the cell's small size, mostly for the ions' polarisation beyond it. It lowers the hole's energy by 0.30 eV and deepens its level by 0.58 eV, but those parts depend on the supercell. The correction uses a high-frequency permittivity of 3.9 to 4.0 by axis, and a static permittivity of 11.4 to 13.1 by axis."]}, "run_times": {"this_property": ["Our DFT code, r²SCAN single point (20 atoms, 54 k-points): 12 s on 4 vCPUs (AMD EPYC).", "Our DFT code, r²SCAN DFPT Γ-point phonons, permittivity and Born charges with their ground state (20 atoms, 54 k-points, further k-points of its own for the field's response): 61 s on 16 vCPUs (AMD EPYC).", "pydefect, finite-size charge corrections, 8 runs: 3 to 4 s each on 4 vCPUs (AMD EPYC), summing to 27 s."]}}